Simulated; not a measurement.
{"formula": "CoSi2", "space_group": "Fm-3m", "property": "thermal expansion", "method": {"name": "the quasi-harmonic approximation to first order (Grüneisen's relation), by finite displacements in r²SCAN", "program": "The DFT code for the forces and stresses, with our own scripts for the phonons and their sums", "known_error": "In our test of r²SCAN on 24 metals, mostly elements, the mean coefficient near 300 K was typically 10% from the measured one, and nine in ten were within 27%."}, "notes": ["The phonons are frozen waves at 2 special wavevectors, in supercells of up to 12 atoms, with the crystal pulled and pushed by up to 0.8%.", "The modes and the stiffness are kept as at 0 K, so above 300 K a real crystal's coefficient usually rises further than these do.", "The full quasi-harmonic approximation, which lets the crystal soften as it swells, is no surer than the first order. Here it takes each frequency as a straight line in the strain, which raised its value by 1 to 8% in our test on seven cubic crystals.", "In our test, a finer set of wavevectors typically moved the Grüneisen parameter of a group of modes by under 0.1, but by up to 0.4, and its mean frequency by up to 6%.", "Left out are defects, melting and other changes of phase, and any anharmonicity beyond the modes' shift with strain.", "The electrons are smeared by 0.25 eV, which weakens any anomaly that comes from the Fermi surface.", "A mean coefficient is over the directions, and at one temperature unless a range is named. The bulk moduli are Reuss's bound. Those at 0 and 300 K are the static lattice's at those temperatures' volumes, so they have only the softening that comes from swelling. The modes are grouped by frequency, and their Grüneisen parameters are weighted by heat capacity. Those, the thermal pressures and any compliances are at the volume of 0 K with zero-point motion, and the mean coefficient is the thermal pressure over three times the modulus there."], "values": {"mean_linear_expansion_at_300_K_1e-6_per_K": 8.2, "mean_linear_expansion_by_temperature_1e-6_per_K": {"100 K": 2.8, "200 K": 6.7, "300 K": 8.2, "400 K": 8.9, "500 K": 9.2, "700 K": 9.6, "1000 K": 9.8, "1300 K": 10.0}, "mean_linear_expansion_from_300_to_1000_K_1e-6_per_K": 9.4, "fully_quasi_harmonic_expansion_at_300_K_1e-6_per_K": 8.5, "electrons_part_of_expansion_1e-6_per_K": 0.1, "mean_gruneisen_parameter_at_300_K": 1.68, "mean_frequency_by_third_of_the_modes_cm-1": {"lowest": 188, "middle": 306, "highest": 376}, "gruneisen_parameter_by_third_of_the_modes": {"lowest": 1.3, "middle": 1.8, "highest": 2.0}, "part_of_mean_expansion_by_third_of_the_modes_1e-6_per_K": {"lowest": 2.4, "middle": 2.8, "highest": 2.9}, "thermal_pressure_at_300_K_MPa_per_K": 4.7, "zero_point_swelling_percent_of_volume": 0.64, "volume_at_300_K_Å3_per_atom": 12.64, "density_at_300_K_g_per_cm3": 5.04, "static_bulk_modulus_GPa": 197, "bulk_modulus_at_0_K_GPa": 192, "bulk_modulus_at_300_K_GPa": 189, "heat_capacity_at_constant_pressure_at_300_K_J_per_K_mol_atoms": 21.6, "specific_heat_at_300_K_J_per_g_K": 0.562, "electrons_part_of_heat_capacity_J_per_K_mol_atoms": 0.2}, "measured": ["The measured linear thermal expansion is 10.3 × 10⁻⁶/K, at 300 K, by x-ray diffraction, on a powder (Imai and Hiroto, Japanese Journal of Applied Physics, 2023).", "Measured on CoSi2 (Fm-3m): bulk modulus 158 GPa (298 K, 660 Å film on Si(100), from fitted C11 and C12, Brillouin scattering).", "Measured on CoSi2 (Fm-3m): bulk modulus 158 GPa (298 K, 660 A film on Si(100), from fitted C11 and C12, Brillouin scattering).", "Measured: density 4.9 g/cm³ (300 K).", "Measured: density 4.9 g/cm³ (cubic, 298 K).", "Measured: density 4.95 g/cm³ (cubic).", "Measured: heat capacity 65.47 J/(mol K), or 21.82 J/(K·mol of atoms) (298.15 K).", "Measured: heat capacity 15.62 cal/(mol K) (293 K).", "Measured: heat capacity 65.47 J/(mol K) (298.15 K).", "Measured: linear thermal expansion coefficient 10.14 10⁻⁶/K.", "Measured: volume 12.87 Å³/atom (diffraction)."], "structure": {"cell": {"a": 5.315}, "sites": [["Co", "4a", 0, 0, 0], ["Si", "8c", 0.25, 0.25, 0.25]], "relaxed_in": "r²SCAN", "starting_structure": "a measured one from the Crystallography Open Database"}, "ground_state": {"method": "r²SCAN", "program": "dft", "energy_above_hull_meV_per_atom": 0, "magnetic_order": "none"}, "notes_on_the_results": {"notes": ["The wavevectors were chosen by the learned potentials PET-OMAD and PET-MAD, which give 10.2 and 10.9 × 10⁻⁶/K for the mean coefficient, on structures that the potentials relaxed and DFT didn't. In our tests such a set typically missed a denser one's mean coefficient by 1%, and one time in ten by 4%.", "No mode at these wavevectors has a negative Grüneisen parameter.", "In DFT the crystal passes our test of stability at the wavevectors that give these numbers, near the volume that zero-point motion gives it. It is stable throughout the zone in the learned potentials PET-OMAD, PET-MAD and PET-OMat, on structures that the potentials relaxed and DFT didn't.", "A separate calculation of its harmonic spectrum, by frozen waves, found no imaginary mode at its own wavevectors."]}, "run_times": {"this_property": ["The learned potential PET-OMAD, relaxation, and quasi-harmonic phonons in supercells (3-atom unit cell): 37 s on 4 vCPUs (AMD EPYC).", "The learned potential PET-MAD, relaxation, and quasi-harmonic phonons in supercells (3-atom unit cell): 55 s on 4 vCPUs (AMD EPYC).", "The learned potential PET-OMat, relaxation, and quasi-harmonic phonons in supercells (3-atom unit cell): 36 s on 4 vCPUs (AMD EPYC).", "r²SCAN single point, 9 runs: from 2 s (3 atoms, 15×15×15 k-mesh) to 40 s (12 atoms, 180 k-points) on 4 vCPUs (AMD EPYC), summing to 1.9 min.", "r²SCAN single point, 7 runs (12 atoms): from 9 s (180 k-points) to 21 s (216 k-points) on 16 vCPUs, summing to 1.9 min.", "Together these used 46 vCPU-minutes."]}}